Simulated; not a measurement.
{"formula": "CsAuO", "space_group": "I4/mmm", "property": "electric field gradients and quadrupole couplings", "method": {"name": "r²SCAN+rVV10", "program": "dft", "known_error": "These runs use's own PAW data, which differ from the ground state's."}, "notes": ["The gradients are for atoms at rest. Vzz is the tensor's principal value of largest size. A coupling is the size of eQVzz/h, for the isotope's tabulated quadrupole moment Q (Stone, IAEA, INDC(NDS)-0833, 2021).", "Spin–orbit coupling is left out, which can move the gradients at and beside Au. In our tests it moved some heavy elements' by next to nothing, and Bi's in Bi₂Se₃ by over half.", "The remaining notes are on the crystal's structure and ground state.", "In our tests on compounds of Rh, Ir, Pd, Pt or Au with oxygen or a halogen, the gap in r²SCAN+rVV10 was typically 30 to 50% narrower than HSE06's, which may itself be too wide."], "caution": "Some of these results are doubtful; see the notes after them.", "values": {"sites": {"Cs": {"Vzz_1e21_V_per_m2": 10.9, "asymmetry": 0.81, "isotope": "133Cs", "quadrupole_coupling_size_MHz": 0.904, "highest_NQR_line_MHz": 0.18}, "Au": {"Vzz_1e21_V_per_m2": -45.5, "asymmetry": 0.16, "Vzz_axis": "at right angles to c (towards a neighbouring O)", "isotope": "197Au", "quadrupole_coupling_size_MHz": 602, "highest_NQR_line_MHz": 302}, "O": {"Vzz_1e21_V_per_m2": -11.9, "asymmetry": 0.24, "isotope": "17O", "quadrupole_coupling_size_MHz": 7.38, "highest_NQR_line_MHz": 2.19}}}, "structure": {"cell": {"a": 10.092, "c": 6.137}, "sites": [["Cs", "8i", 0.2981, 0, 0], ["Au", "8h", 0.3532, 0.3532, 0], ["O", "8j", 0.2163, 0.5, 0]], "relaxed_in": "r²SCAN+rVV10", "starting_structure": "a calculated one from the Materials Project"}, "ground_state": {"method": "r²SCAN+rVV10", "program": "dft", "energy_above_hull_meV_per_atom": 0, "magnetic_order": "none"}, "notes_on_the_results": {"notes": ["By Löwdin's projections in the DFT code, Au's d orbitals hold 9.48 electrons, and dxy + dx²−y² − (dxz + dyz)/2 − dz² is +0.41, with z along the axis of Vzz. These counts move charge from anions to cations, so they compare only between sites with like neighbours, and to about 0.03 electron. A positive imbalance makes Vzz more positive, but uneven p orbitals, which aren't counted, often outweigh it.", "The gradient at Au is less sure than the known error says. Those of linear gold(I) were 11 to 38% too small, and those of square-planar gold(III) up to 1.9 mm/s off, most of all where the measured one is near zero.", "Where the asymmetry is near 1, Vzz's sign and axis say little.", "The remaining notes are on the crystal's structure and ground state.", "Learned potentials relaxed some other structures of this formula and put them higher, and DFT didn't calculate them, so one may still be lower."]}, "run_times": {"this_property": ["r²SCAN+rVV10 single point with electric field gradients (12 atoms, 160 k-points): 29 s on 4 vCPUs (Intel Xeon).", "r²SCAN+rVV10 single point (12 atoms, 160 k-points): 24 s on 4 vCPUs (AMD EPYC).", "Together these used 3.5 vCPU-minutes."]}}